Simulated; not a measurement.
{"formula": "C9H10ClN3O", "space_group": "P-1", "property": "spin–orbit splittings at the band edges", "method": {"name": "r²SCAN with spin–orbit coupling", "program": "dft", "known_error": "In our tests on 11 semiconductors with no atom heavier than tellurium, r²SCAN's split-off energies were typically 5% under the measured ones (in Carrier and Wei, arXiv:cond-mat/0403409), while its gaps are usually too narrow, and its spin splittings have had only one test against measurement (Sakano et al., arXiv:1205.3005)."}, "notes": ["The bands, and so the gap, were made self-consistent with spin–orbit coupling, with no atom moved.", "The crystal has an inversion, which with time reversal keeps every level twofold, so no band's spins are split.", "Coordinates of k are in the reciprocal axes of the conventional cell.", "The remaining notes are on the crystal's structure and ground state.", "In a crystal of molecules, the gap in r²SCAN+rVV10 was typically 35 to 45% narrower than by G₀W₀ in our tests."], "structure": {"cell": {"a": 5.893, "b": 7.185, "c": 10.733, "alpha": 83.54, "beta": 80.18, "gamma": 77.64}, "sites": [["C", "2i", 0.0331, 0.2817, 0.3848], ["C", "2i", 0.0577, 0.2074, 0.0364], ["C", "2i", 0.1594, 0.0114, 0.2388], ["C", "2i", 0.1264, 0.3119, 0.9253], ["C", "2i", 0.1773, 0.6765, 0.5082], ["C", "2i", 0.2184, 0.1342, 0.1195], ["C", "2i", 0.2195, 0.9289, 0.6155], ["C", "2i", 0.3567, 0.3396, 0.9033], ["C", "2i", 0.4421, 0.1736, 0.0868], ["H", "2i", 0.0346, 0.4005, 0.3115], ["H", "2i", 0.0053, 0.371, 0.859], ["H", "2i", 0.0815, 0.8959, 0.2177], ["H", "2i", 0.1207, 0.8159, 0.9437], ["H", "2i", 0.1213, 0.7142, 0.4151], ["H", "2i", 0.2019, 0.2506, 0.4201], ["H", "2i", 0.2638, 0.5259, 0.5136], ["H", "2i", 0.3225, 0.9484, 0.2768], ["H", "2i", 0.4623, 0.8361, 0.4631], ["H", "2i", 0.428, 0.8827, 0.8505], ["O", "2i", 0.2963, 0.0642, 0.6433], ["N", "2i", 0.007, 0.8856, 0.6656], ["N", "2i", 0.3329, 0.7979, 0.5313], ["N", "2i", 0.4875, 0.7252, 0.0199], ["Cl", "2i", 0.4491, 0.4714, 0.7641]], "relaxed_in": "r²SCAN+rVV10", "starting_structure": "a measured one from the Crystallography Open Database"}, "values": {"r²SCAN_gap_without_the_coupling_eV": 3.26, "r²SCAN_gap_with_the_coupling_eV": 3.26, "valence_top_at": "near k = (0.08, −0.08, 0.25)", "conduction_bottom_at": "near k = (0.15, 0.31, −0.06)", "valence_spin_splitting_meV": 0, "valence_spin_splitting_coefficient_α_eV_Å": 0, "conduction_spin_splitting_meV": 0, "conduction_spin_splitting_coefficient_α_eV_Å": 0}, "ground_state": {"method": "r²SCAN+rVV10", "program": "dft", "energy_above_hull_meV_per_atom": 235, "magnetic_order": "none"}, "notes_on_the_results": {"notes": ["Without the coupling, neither edge is a threefold level that lies clear of the other bands, so no split-off energy is given.", "The remaining notes are on the crystal's structure and ground state.", "Its volume ends 8% smaller than in the measured structure from which it began. The calculation leaves out thermal and zero-point expansion."]}, "run_times": {"this_property": ["r²SCAN single point, 2 runs (48 atoms): 7 s (24 k-points) and 19 s (108 k-points) on 16 vCPUs (AMD EPYC).", "r²SCAN single point with band energies, 3 runs (48 atoms, 24 k-points): from 7 s (bands at 30 k-points) to 17 s (bands at 114 k-points) on 16 vCPUs (AMD EPYC), summing to 34 s.", "r²SCAN+SOC single point with band energies (48 atoms, 24 k-points, with a search for the band edges over many further k-points): 32 s on 16 vCPUs (AMD EPYC).", "Together these used 25 vCPU-minutes."]}}